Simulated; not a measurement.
{"formula": "Sc3C2", "space_group": "R-3m", "property": "orbital make-up of the electronic states", "method": {"name": "r²SCAN+rVV10, with Löwdin's projections of the states", "program": "our DFT code", "known_error": "In our tests on 61 crystals, our DFT code and VASP agreed within 0.05 eV on a centre and 1 point on a share nine times in ten, but another choice of orbitals often changes a share by 10 to 60% of itself, and typically moves a centre by 0.1 eV, or by 0.3 for an early metal's d and 0.7 for a metal's p."}, "notes": ["Our DFT code projects the states on free atoms' orbitals, made orthogonal by Löwdin's method, and our own script averages over energy, so counts and shares are approximate.", "A shell's centre is the mean energy of the middle 80% of its filled states, over all its element's atoms, and its marks are the means around their 10% and 90% points. Its count includes its share of the bonds, so a formally empty shell has one too.", "Energies are from the Fermi level, and states are counted down to −17 eV. A shell may have gaps between its marks, so its centre is a mean and needn't be a level. Weight in a distant band can pull a mark far out, and the centre too.", "Densities of states are of both spins, and are converged to about 5%, except beside narrow peaks and in dips. Those at the Fermi level are averaged over about 0.1 eV, so beside a steep edge they take in its tail.", "The rest of the states lies in shells that aren't named, such as most elements' outer s, or in no orbital, as between the atoms. Most metals' empty p shells aren't projected on, so their neighbours' counts and shares take in part of that weight.", "The d shell of Sc is wide enough to take in part of the neighbours' states, so its weight in the filled states and at the Fermi level can be too high."], "caution": "The crystal's structure or ground state is in some doubt; see the notes after the results.", "structure": {"cell": {"a": 3.355, "c": 25.657}, "sites": [["Sc", "3a", 0, 0, 0], ["Sc", "6c", 0, 0, 0.2368], ["C", "6c", 0, 0, 0.3899]], "relaxed_in": "r²SCAN+rVV10", "starting_structure": "a calculated one, made by putting other elements into a structure from the Materials Project or the Crystallography Open Database and relaxing it with the learned potential PET-OMat"}, "values": {"filled_shells": {"Sc 3d": {"electrons_per_atom": 1.7, "centre_eV": null, "lower_mark_eV": null, "upper_mark_eV": -0.6}, "C 2p": {"electrons_per_atom": 3.5, "centre_eV": -1.76, "lower_mark_eV": -3.1, "upper_mark_eV": -0.8}}, "states_at_the_fermi_level_per_eV_per_atom": 0.26, "mean_states_per_eV_per_atom_in_ranges_from_the_fermi_level": {"−1.5 to 0 eV": 0.85, "−0.3 to 0 eV": 0.27, "0 to 0.3 eV": 0.26, "0 to 1.5 eV": 0.47}, "shares_at_the_fermi_level_percent": {"Sc 3d": 48, "C 2p": 19, "the rest": 33}, "states_at_the_fermi_level_per_eV_per_atom_of_its_element": {"Sc 3d": 0.21, "C 2p": 0.12}}, "ground_state": {"method": "r²SCAN+rVV10", "program": "our DFT code", "energy_above_hull_meV_per_atom": 52, "magnetic_order": "none"}, "notes_on_the_results": {"notes": ["Part of Sc 3d lies far down, among the s bands, which pull its lower mark down to −7.2 eV, and can pull its centre too, which comes out at −2.01 eV, so neither is given as a value.", "Within 1.5 eV of the Fermi level the density of states, per eV and atom and averaged over about 0.1 eV, is highest (2.55) at −1.30 eV. It stays above half of that from −1.53 to −1.18 eV, which reaches beyond those 1.5 eV. Within 1.5 eV of the Fermi level it is lowest (0.26) at +0.15 eV.", "The remaining notes are on the crystal's structure and ground state.", "Another structure of this formula, one from Alexandria in space group P-3m1, lies 17 meV per atom below the crystal."]}, "run_times": {"this_property": ["Our DFT code, r²SCAN+rVV10 single point with density of states (5 atoms, 12×12×12 k-mesh, 23×23×23 k-mesh for the density of states): 13 s on 16 vCPUs (AMD EPYC)."]}}